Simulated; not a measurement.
{"material": "amorphous Sc₁O₁.₀₉N₀.₂₇ on GaN", "family": "amorphous insulators on GaN and silicon carbide", "design": {"channel": "GaN", "host": "Sc", "guest": "Sc", "share": 0.5, "nitrogen": 0.2}, "what": "one cell of amorphous Sc₁O₁.₀₉N₀.₂₇", "formula": "Sc47N13O51", "method": "Quenched from the melt with the learned potential PET-MAD, which also gave the vibrations, and relaxed with its cell in r²SCAN (our DFT code). The gap with vibrations is from one snapshot, so its difference from the gap at rest is noisy. A gap is at Γ. It passes over one filled level for every 20 anions, and up to as many empty ones that are spread over fewer than ten atoms. Our DFT code is version 0.2.0, and VASP is version 6.6.1, in our patched build r10. PET-MAD gives forces in two ways, as the gradient of its energy and by a quicker direct prediction, which needn't agree with it. This cell was quenched with the gradient, and the glasses in the method's own check against measurements with the direct forces. The optical permittivity is from r²SCAN in VASP.", "check_against_measurements": {"summary": "Barriers for holes were compared with 18 photoemission values from three groups, mostly of simple oxides on GaN. A change of insulator within one group's values was 0.63 eV off, against 1.03 eV for predicting no change, but among the metal oxides alone it was hardly better than predicting no change. Barriers for electrons failed the same check (1.6 eV off, no better than no change), and oxynitrides, the interface's own dipole and the other properties are unchecked.", "properties": {"barrier for holes": {"bar": "missed, with an error in a change of 0.63 eV, where 0.5 was allowed and predicting no change gives 1.03", "least_change_taken_as_resolved": "0.65 eV"}}, "failed": {"barrier for electrons": "an error in a change of 1.63 eV, against a bar of 0.50 and 1.60 for predicting no change"}}, "known_limit": "Against 12 measured cases on GaN and SiC, ten of this method's conduction edges were within about 0.8 eV, as often high as low. MgO's was about 3 eV too low, and that of an oxide of Al and Ti 1.5 eV too high. So a change in the barrier for electrons between insulators was no better than predicting none.", "caveats": ["By our own rule, a cell is partly crystallised if its cations' strongest Bragg peak is over half a perfect crystal's. Glassy ones have 0.15 to 0.4 of it, and some lie between.", "The hybrid's gaps of these glasses can miss those of real films by about 2 eV either way. Silica's is 9.9 eV against a measured 8.9 (Afanas'ev and Stesmans, 2000), and MgO's barriers on GaN are 2.3 eV for holes and 0.1 for electrons, against a measured 1.2 and 2.8 (Supardan and colleagues, 2019)."], "quench_ps": 13.8, "partly_crystallised": false, "density_g_cm3": 3.706, "optical_permittivity_zz": 4.945, "gap_ev": {"r2scan": 3.232, "hse06": 4.233, "dielectric_dependent_pbe0": 4.569, "dielectric_dependent_pbe0_with_vibrations": 4.337}, "cations": {"Sc": {"anions_around": 5.702, "median_bond_angstrom": 2.118}}, "largest_force_left_ev_angstrom": 0.025, "structure_from_learned_potential": {"lattice_angstrom": [[11.17, 0.0, 0.0], [0.0, 11.17, 0.0], [0.0, 0.0, 11.17]], "sites_fractional": [["O", 0.8722, 0.9687, 0.9785], ["Sc", 0.6558, 0.5809, 0.7884], ["O", 0.1769, 0.1152, 0.3267], ["N", 0.0893, 0.8868, 0.5172], ["Sc", 0.7945, 0.6142, 0.0418], ["O", 0.5086, 0.1212, 0.6591], ["Sc", 0.3949, 0.7323, 0.6646], ["O", 0.6918, 0.0096, 0.1551], ["O", 0.407, 0.7637, 0.0493], ["Sc", 0.3798, 0.4989, 0.4592], ["O", 0.0422, 0.5751, 0.7363], ["Sc", 0.2871, 0.0923, 0.1693], ["O", 0.7453, 0.5165, 0.1926], ["Sc", 0.2466, 0.292, 0.9511], ["O", 0.5456, 0.4169, 0.4107], ["O", 0.0028, 0.8285, 0.7739], ["O", 0.9053, 0.7193, 0.1477], ["Sc", 0.3973, 0.7552, 0.3743], ["Sc", 0.105, 0.4413, 0.357], ["O", 0.4185, 0.2787, 0.8463], ["O", 0.36, 0.8636, 0.5172], ["Sc", 0.6787, 0.5069, 0.5238], ["Sc", 0.0, 0.1439, 0.2637], ["Sc", 0.9199, 0.9481, 0.4896], ["Sc", 0.5789, 0.5727, 0.2715], ["O", 0.3597, 0.3512, 0.5932], ["N", 0.9513, 0.5191, 0.0254], ["O", 0.8547, 0.1712, 0.8557], ["Sc", 0.8972, 0.2504, 0.5302], ["Sc", 0.7923, 0.3504, 0.2733], ["O", 0.0519, 0.33, 0.9183], ["O", 0.5211, 0.5148, 0.8974], ["Sc", 0.5008, 0.3553, 0.0031], ["N", 0.3894, 0.2381, 0.1153], ["O", 0.8638, 0.2329, 0.1235], ["Sc", 0.103, 0.7065, 0.4588], ["O", 0.9301, 0.7006, 0.5055], ["Sc", 0.5364, 0.8832, 0.1468], ["N", 0.3184, 0.45, 0.993], ["Sc", 0.4943, 0.2783, 0.2731], ["O", 0.979, 0.3334, 0.2848], ["Sc", 0.3405, 0.9072, 0.9154], ["Sc", 0.0197, 0.2119, 0.7757], ["N", 0.2247, 0.9578, 0.0499], ["O", 0.8104, 0.8923, 0.6335], ["O", 0.3447, 0.0643, 0.835], ["N", 0.2584, 0.8219, 0.7684], ["Sc", 0.8939, 0.9839, 0.7966], ["Sc", 0.1503, 0.9511, 0.6818], ["O", 0.0743, 0.0484, 0.8359], ["O", 0.1414, 0.4585, 0.1732], ["O", 0.1916, 0.2955, 0.7543], ["O", 0.7761, 0.704, 0.8606], ["Sc", 0.0622, 0.0271, 0.0195], ["Sc", 0.8806, 0.7236, 0.6765], ["O", 0.2094, 0.778, 0.326], ["O", 0.3105, 0.5756, 0.7553], ["N", 0.8073, 0.8593, 0.3436], ["O", 0.7336, 0.6313, 0.6363], ["O", 0.1952, 0.5515, 0.5044], ["N", 0.258, 0.0797, 0.5692], ["O", 0.9862, 0.9873, 0.1819], ["Sc", 0.7423, 0.3041, 0.777], ["Sc", 0.8642, 0.6768, 0.3302], ["Sc", 0.3216, 0.4473, 0.1768], ["O", 0.0323, 0.604, 0.3179], ["Sc", 0.1302, 0.7126, 0.8301], ["Sc", 0.2167, 0.9518, 0.4113], ["Sc", 0.8338, 0.8859, 0.1486], ["N", 0.8816, 0.1143, 0.4002], ["O", 0.9163, 0.3466, 0.7028], ["O", 0.4367, 0.1884, 0.4223], ["O", 0.1786, 0.6928, 0.0081], ["O", 0.7063, 0.6252, 0.3938], ["O", 0.5154, 0.9584, 0.9698], ["Sc", 0.0101, 0.3502, 0.0923], ["Sc", 0.6639, 0.801, 0.4424], ["Sc", 0.7705, 0.1283, 0.0144], ["Sc", 0.7186, 0.0562, 0.3319], ["O", 0.5577, 0.7633, 0.29], ["N", 0.4689, 0.6453, 0.518], ["O", 0.5256, 0.7405, 0.796], ["Sc", 0.3716, 0.6158, 0.9371], ["N", 0.6006, 0.4132, 0.6756], ["O", 0.5172, 0.433, 0.1672], ["O", 0.3821, 0.5878, 0.2871], ["O", 0.2835, 0.3715, 0.3445], ["O", 0.68, 0.7798, 0.0667], ["O", 0.7676, 0.459, 0.8699], ["Sc", 0.4432, 0.0259, 0.5036], ["Sc", 0.6465, 0.836, 0.8957], ["Sc", 0.948, 0.4667, 0.8518], ["Sc", 0.1532, 0.4468, 0.6475], ["N", 0.6177, 0.9803, 0.4731], ["O", 0.681, 0.999, 0.81], ["O", 0.724, 0.2106, 0.6096], ["O", 0.1246, 0.1879, 0.0913], ["N", 0.377, 0.9391, 0.2559], ["O", 0.9519, 0.0913, 0.6413], ["Sc", 0.325, 0.1815, 0.7044], ["Sc", 0.4305, 0.4322, 0.7501], ["O", 0.801, 0.3888, 0.4509], ["O", 0.6346, 0.23, 0.9361], ["Sc", 0.6871, 0.0364, 0.6312], ["Sc", 0.2652, 0.8168, 0.1514], ["Sc", 0.0591, 0.6167, 0.1251], ["Sc", 0.5572, 0.2793, 0.5519], ["Sc", 0.5234, 0.1037, 0.8607], ["Sc", 0.2472, 0.2272, 0.456], ["O", 0.6609, 0.2264, 0.2854], ["O", 0.093, 0.328, 0.5134]]}, "structure_after_r2scan": {"lattice_angstrom": [[11.369, 0.126, -0.026], [0.126, 11.034, 0.035], [-0.026, 0.035, 11.114]], "sites_fractional": [["O", 0.8742, 0.9641, 0.9836], ["Sc", 0.659, 0.5859, 0.7813], ["O", 0.1778, 0.1175, 0.3308], ["N", 0.0944, 0.8899, 0.5184], ["Sc", 0.7884, 0.6023, 0.0392], ["O", 0.5063, 0.0977, 0.6746], ["Sc", 0.3946, 0.7351, 0.6622], ["O", 0.6895, 0.0083, 0.1547], ["O", 0.4003, 0.761, 0.0431], ["Sc", 0.3764, 0.4988, 0.4498], ["O", 0.058, 0.5698, 0.744], ["Sc", 0.2809, 0.0922, 0.1699], ["O", 0.7299, 0.4945, 0.1767], ["Sc", 0.254, 0.2925, 0.9466], ["O", 0.5417, 0.4259, 0.3969], ["O", 0.0001, 0.8272, 0.7749], ["O", 0.8911, 0.7097, 0.1542], ["Sc", 0.3993, 0.7599, 0.3696], ["Sc", 0.1062, 0.44, 0.3546], ["O", 0.4273, 0.2854, 0.8372], ["O", 0.3644, 0.8622, 0.5176], ["Sc", 0.6448, 0.5312, 0.5214], ["Sc", 0.0007, 0.1397, 0.2678], ["Sc", 0.9233, 0.9473, 0.4963], ["Sc", 0.5776, 0.5693, 0.2599], ["O", 0.3425, 0.3627, 0.5922], ["N", 0.9474, 0.5155, 0.0251], ["O", 0.8596, 0.1719, 0.8605], ["Sc", 0.9046, 0.246, 0.5337], ["Sc", 0.7869, 0.3415, 0.2722], ["O", 0.0574, 0.3277, 0.9227], ["O", 0.5293, 0.5129, 0.8878], ["Sc", 0.5008, 0.3599, 0.9963], ["N", 0.3804, 0.2392, 0.1074], ["O", 0.8589, 0.2278, 0.1309], ["Sc", 0.1064, 0.7095, 0.459], ["O", 0.9336, 0.7119, 0.5127], ["Sc", 0.5304, 0.8839, 0.1469], ["N", 0.3197, 0.4582, 0.9827], ["Sc", 0.4808, 0.2781, 0.2697], ["O", 0.9723, 0.3377, 0.2917], ["Sc", 0.3347, 0.9154, 0.917], ["Sc", 0.0264, 0.2115, 0.7802], ["N", 0.2219, 0.9573, 0.0547], ["O", 0.8163, 0.904, 0.6445], ["O", 0.3354, 0.0838, 0.8531], ["N", 0.258, 0.8221, 0.7735], ["Sc", 0.897, 0.9871, 0.802], ["Sc", 0.1475, 0.9593, 0.6815], ["O", 0.0726, 0.0443, 0.8447], ["O", 0.1376, 0.4552, 0.1707], ["O", 0.1926, 0.2908, 0.7561], ["O", 0.7741, 0.7068, 0.8536], ["Sc", 0.058, 0.0225, 0.0279], ["Sc", 0.8731, 0.7307, 0.6806], ["O", 0.2116, 0.7798, 0.3277], ["O", 0.3269, 0.5754, 0.7418], ["N", 0.8041, 0.8614, 0.3487], ["O", 0.7166, 0.6613, 0.6223], ["O", 0.2018, 0.5559, 0.4986], ["N", 0.2637, 0.0803, 0.5712], ["O", 0.9814, 0.9795, 0.1908], ["Sc", 0.7472, 0.3056, 0.7752], ["Sc", 0.8678, 0.6821, 0.3403], ["Sc", 0.317, 0.4564, 0.1671], ["O", 0.0328, 0.6055, 0.3221], ["Sc", 0.1267, 0.7162, 0.8366], ["Sc", 0.2213, 0.9531, 0.4131], ["Sc", 0.8308, 0.8819, 0.1488], ["N", 0.881, 0.113, 0.4036], ["O", 0.9167, 0.3433, 0.7043], ["O", 0.4414, 0.1936, 0.4287], ["O", 0.158, 0.7041, 0.0199], ["O", 0.7127, 0.6186, 0.3794], ["O", 0.5085, 0.9567, 0.9706], ["Sc", 0.0068, 0.3458, 0.0951], ["Sc", 0.6604, 0.7953, 0.4446], ["Sc", 0.7694, 0.1254, 0.0135], ["Sc", 0.7223, 0.0462, 0.3352], ["O", 0.5579, 0.763, 0.2893], ["N", 0.4792, 0.6397, 0.5152], ["O", 0.5233, 0.7408, 0.7949], ["Sc", 0.3844, 0.6185, 0.9197], ["N", 0.6146, 0.4115, 0.6635], ["O", 0.5063, 0.4317, 0.1617], ["O", 0.3798, 0.5948, 0.2799], ["O", 0.291, 0.3709, 0.3361], ["O", 0.6727, 0.7718, 0.0656], ["O", 0.7732, 0.4653, 0.864], ["Sc", 0.4462, 0.0283, 0.5091], ["Sc", 0.6412, 0.8357, 0.8988], ["Sc", 0.9545, 0.4651, 0.8495], ["Sc", 0.1745, 0.4469, 0.6476], ["N", 0.6179, 0.9774, 0.477], ["O", 0.6847, 0.0016, 0.8271], ["O", 0.7373, 0.1927, 0.6194], ["O", 0.1124, 0.1806, 0.1038], ["N", 0.3773, 0.9381, 0.256], ["O", 0.9748, 0.0906, 0.6412], ["Sc", 0.3323, 0.1838, 0.7047], ["Sc", 0.4473, 0.4303, 0.7304], ["O", 0.773, 0.3674, 0.4566], ["O", 0.635, 0.2323, 0.9383], ["Sc", 0.6765, 0.0278, 0.6439], ["Sc", 0.2608, 0.8077, 0.148], ["Sc", 0.048, 0.6162, 0.1284], ["Sc", 0.6203, 0.2786, 0.5022], ["Sc", 0.5213, 0.1073, 0.8668], ["Sc", 0.2518, 0.2306, 0.4577], ["O", 0.6501, 0.2236, 0.3089], ["O", 0.0991, 0.3321, 0.5124]]}, "run_times": ["r²SCAN and HSE06 on the channel's crystal in our DFT code (4 atoms): 11 s on 16 vCPUs (Intel Xeon).", "melt and quench of the insulator on the channel with PET-MAD, 10 runs (292 atoms): 821 to 1,884 s each on 16 vCPUs (AMD EPYC, Intel Xeon).", "r²SCAN relaxation of the stack in our DFT code, 10 runs (382 atoms): 404 to 891 s each on 16 vCPUs (AMD EPYC, Intel Xeon).", "melt, quench and vibrations of the glass with PET-MAD, on its energy's gradient, 6 runs (111 atoms): 4,230 to 4,331 s each on 4 vCPUs (AMD EPYC).", "r²SCAN relaxation of the glass in our DFT code, 6 runs (111 atoms): 90 to 473 s each on 16 vCPUs (AMD EPYC).", "levels of the glass in our DFT code, once with HSE06 and twice with dielectric-dependent PBE0, 6 runs (111 atoms): 248 to 349 s each on 16 vCPUs (AMD EPYC, Intel Xeon)."]}